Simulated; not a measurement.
{"subject": "Segregation of C as an interstitial to the coincidence interface of B20 CoSi(001) with Ti(0001)", "series": ["Guests as interstitials at the coincidence interface of B20 CoSi(001) with Ti(0001), in which the guest changes", "C as an interstitial at the interfaces of CoSi (B20), in which the other material or the faces that meet changes"], "method": "Plane-wave PAW r²SCAN, at a cutoff of 510 eV, with no spin–orbit coupling, zero-point energy or entropy. The periodic cell has 204 sites and one guest for every 1.15 nm² of the interface, 8.8 Å from its images. Its size is fixed, and its second interface, whose atoms are held, is 13.6 Å away across the CoSi. The learned potential PET-MAD proposed forms at the interface from 66 starts. r²SCAN relaxed 6 of those forms, mostly the likeliest to be lowest. The perfect crystal, in a cell of 128 sites, was searched likewise. Throughout, the perfect crystal included, the guest is an added atom. It may prefer another sort of site, which isn't compared here. A guest beside a vacancy wasn't tried, and a large one may lie lower there. Nor was it tried on the sites of the Ti or inside that, where it may lie lower. Relaxations ran to 0.015 eV/Å, looser than the program's default, on 3 k-points with a Gaussian smearing of 0.25 eV. Each energy is a single point on 22 k-points, at a smearing of 0.15 eV, with a search for lower electronic states, extrapolated to no smearing. In those the program solves a few k-points and interpolates to the rest, which isn't its default, and the search's trials take a coarser mesh. The other cells' meshes are about as dense. The other methods are such single points on r²SCAN's lowest structures, scaled to their own volume of CoSi: PBEsol (390 eV, lengths × 1.0007) and RPBE (390 eV, lengths × 1.0174). Neighbours are an element's atoms up to 1.25 times as far as its nearest. A Bader charge is left out where the program warned that the basins are ill-defined. A segregation energy is a form's energy less that of the guest's lowest form in the perfect crystal, so a negative one means that the interface binds it. Whether the guest would dissolve or precipitate isn't tested.", "known_errors": "In our tests on 6 cases at interfaces, twice the area moved the lowest segregation energy by 0.04 eV on average (8% of the mean size, and at most 0.11 eV), and the change in the work of separation by 0.07 eV on average (8% of the mean size, and at most 0.18 eV). Harder searches on other potentials found a form over 0.05 eV lower, in the bulk or at the interface, in none of 20 random cases, and on the faces in 4 of 20. None of those tests had a compound wire or SiO2. An added guest in a conducting compound has many forms. ", "lab_check": "Too few measurements could be compared to pass or fail our segregation energies at interfaces. Against the only one, a loosely measured enthalpy at Al's interface with Al₂O₃, r²SCAN bound the guest too weakly, by 57% of the measured size.", "clean_interface": {"method": "r²SCAN", "surface_cells_of_wire_and_partner": [6, 15], "angle_between_their_shortest_lattice_vectors_deg": 0.0, "wire_strain_percent": 0, "partner_principal_strains_percent": [3.4, -0.5], "wire_thickness_A": 13.6, "partner_thickness_A": 8.8, "wire_atoms_in_a_full_layer": 24, "wire_atoms_added_at_the_interface": 0, "wires_outer_layers": [{"atoms": 24, "spacing_from_the_partners_first_layer_A": 2.34}], "pairs_across_the_interface": {"Co-Ti": {"shortest_A": 2.24, "within_3.43_A": {"pairs_per_nm2": 28.6, "mean_A": 2.86}}, "Si-Ti": {"shortest_A": 2.48, "within_3.25_A": {"pairs_per_nm2": 24.3, "mean_A": 2.77}}}, "work_of_separation_J_m2": 3.89, "work_of_parting_one_layer_within_the_wire_J_m2": 3.43, "partner": "Every layer of it has distorted, by 0.4 to 0.59 Å.", "doubts": ["Some of these results are doubtful; see the notes after them."], "found_by": "learned potentials' searches over translations and the number of the wire's formula units, with the lowest forms relaxed in r²SCAN. The orientation and termination were chosen, and the interface was kept sharp.", "notes_on_the_results": {"doubts": ["It has an electronic state 0.20 eV a cell below the one in which it was relaxed."]}}, "doubts": ["Some of these results are doubtful; see the notes after them."], "in_the_perfect_crystal": [{"form": "interstitial", "r²SCAN": {"nearest_site_of_the_clean_cell_A": 1.27, "guest_to_neighbours_A": {"Si": [1.73, 1.77], "Co": [1.81, 1.95, 2.01]}, "guest_Voronoi_volume_A3": 7.6, "largest_move_of_the_host_A": 0.48, "guest_Bader_charge_e": -2.06}}, {"form": "interstitial", "r²SCAN": {"nearest_site_of_the_clean_cell_A": 1.78, "guest_to_neighbours_A": {"Co": [1.85, 1.85, 1.85], "Si": [1.91, 1.92, 1.92]}, "guest_Voronoi_volume_A3": 6.7, "largest_move_of_the_host_A": 0.17, "guest_Bader_charge_e": -2.16, "above_the_lowest_eV": 0.07}}], "at_the_interface": [{"form": "interstitial, 1.1 Å from the plane, towards the Ti", "such_places_per_nm2": 0.87, "r²SCAN": {"nearest_site_of_the_clean_cell_A": 1.67, "guest_to_neighbours_A": {"Ti": [2.0, 2.05, 2.11, 2.15, 2.29], "Co": [2.05]}, "guest_Voronoi_volume_A3": 9.3, "largest_move_of_the_host_A": 0.34, "segregation_energy_eV": -5.52}}, {"form": "interstitial, 0.6 Å from the plane, towards the Ti", "such_places_per_nm2": 0.87, "r²SCAN": {"nearest_site_of_the_clean_cell_A": 1.85, "guest_to_neighbours_A": {"Si": [1.98], "Co": [2.14], "Ti": [2.14, 2.16, 2.19, 2.24, 2.3]}, "guest_Voronoi_volume_A3": 9.5, "largest_move_of_the_host_A": 0.71, "guest_Bader_charge_e": -2.11, "segregation_energy_eV": -5.35}}, {"form": "interstitial, 1.2 Å from the plane, towards the Ti", "such_places_per_nm2": 0.87, "r²SCAN": {"nearest_site_of_the_clean_cell_A": 1.47, "guest_to_neighbours_A": {"Ti": [2.02, 2.04, 2.19, 2.28, 2.39], "Si": [2.05]}, "guest_Voronoi_volume_A3": 9.8, "largest_move_of_the_host_A": 0.62, "segregation_energy_eV": -4.92}}, {"form": "interstitial, 0.7 Å from the plane, towards the Ti", "such_places_per_nm2": 0.87, "r²SCAN": {"nearest_site_of_the_clean_cell_A": 1.29, "guest_to_neighbours_A": {"Co": [2.07], "Ti": [2.13, 2.14, 2.22, 2.22, 2.31], "Si": [2.18]}, "guest_Voronoi_volume_A3": 9.7, "largest_move_of_the_host_A": 0.87, "segregation_energy_eV": -4.9}}, {"form": "interstitial, 1.0 Å from the plane, towards the Ti", "such_places_per_nm2": 0.87, "r²SCAN": {"nearest_site_of_the_clean_cell_A": 1.73, "guest_to_neighbours_A": {"Si": [1.94], "Ti": [2.02, 2.03, 2.12, 2.18, 2.24]}, "guest_Voronoi_volume_A3": 9.3, "largest_move_of_the_host_A": 0.29, "segregation_energy_eV": -4.78}}, {"form": "interstitial, 1.0 Å from the plane, towards the Ti", "such_places_per_nm2": 0.87, "r²SCAN": {"nearest_site_of_the_clean_cell_A": 1.65, "guest_to_neighbours_A": {"Si": [1.97], "Ti": [2.01, 2.05, 2.14, 2.23, 2.26]}, "guest_Voronoi_volume_A3": 9.5, "largest_move_of_the_host_A": 0.37, "segregation_energy_eV": -4.68}}], "lowest_form": {"segregation_energy_eV": {"r²SCAN": -5.52, "PBEsol": -5.41, "RPBE": -4.93}, "agreement": "The methods agree on the sign. In r²SCAN, PBEsol and RPBE the interface binds the guest. They span 0.59 eV, or 11% of the largest."}, "cohesion": {"method": "The cell is parted between its two materials by 13 Å of vacuum, with a dipole correction, and relaxed. The change in the work of separation is the guest's energy on the faces less that in its lowest form at the interface (Rice and Wang's measure), so a positive one strengthens it and a negative one embrittles it. This is ideal brittle parting, with no plasticity, and it matters only as far as the guest gathers there. r²SCAN relaxed 6 of the potential's forms on the faces. The two materials stay joined at the cell's second interface.", "lab_check": "This sort missed its lab check, of the sign of a guest's effect on adhesion. With the guest in the lowest form that counted on either face, r²SCAN (in some cases r²SCAN+rVV10) had the right sign in 12 of 13 cases where it lowers a measured adhesion, and in 6 of 11 where it raises one (3 of 11 before we found values on oxides' faces unsound, and stopped counting them). With the guest kept on the wire's face those were 9 of 13 and 9 of 11. Most of the measurements are loose, and a bare face can be far more reactive than a real one.", "doubts": ["Some of these results are doubtful; see the notes after them."], "with_the_guest_on_the_face_of_the_wire": {"form": "added, in the outermost plane of the face of CoSi", "r²SCAN": {"guest_to_neighbours_A": {"Si": [1.77, 1.8], "Co": [1.96, 2.01, 2.19]}, "largest_move_of_the_host_A": 0.61, "guest_Bader_charge_e": -2.16, "change_in_work_function_eV": -0.11, "segregation_energy_eV": -2.76}, "change_in_work_of_separation_eV_per_guest": {"r²SCAN": 2.75, "PBEsol": 2.75, "RPBE": 2.45}, "at_this_coverage": {"r²SCAN": {"J_m2": 0.38, "percent_of_the_clean_work": 9.8}}, "agreement": "The methods agree on the sign. In r²SCAN, PBEsol and RPBE it raises the work of this parting, which may not be the easiest. They span 0.30 eV, or 11% of the largest."}, "with_the_guest_on_the_face_of_the_other_material": {"form": "added, 0.2 Å beyond the outermost plane of the face of Ti", "r²SCAN": {"guest_to_neighbours_A": {"Ti": [2.0, 2.04, 2.09, 2.17, 2.26]}, "largest_move_of_the_host_A": 0.54, "change_in_work_function_eV": 0.03, "segregation_energy_eV": -5.5}, "change_in_work_of_separation_eV_per_guest": {"r²SCAN": 0.02, "PBEsol": 0.07, "RPBE": -0.05}, "at_this_coverage": {"r²SCAN": {"J_m2": 0.0, "percent_of_the_clean_work": 0.1}}, "agreement": "In PBEsol it raises the work of this parting, which may not be the easiest. In r²SCAN and RPBE the value is within 0.05 eV of zero. They span 0.12 eV, or 171% of the largest.", "on_another_form": "In PBEsol and RPBE the change is that of another of r²SCAN's forms there, which lies lower in those methods."}, "notes_on_the_results": {"doubts": ["A form on the faces that relaxed about 0.5 eV lower isn't counted, since in it the guest has sunk into the other material, or displaced one of its atoms.", "In r²SCAN, PBEsol and RPBE, on the faces, the cell without the guest is magnetic, and the guest can change its moments.", "The clean CoSi parts more easily within itself, so this isn't where the joint would break, and its own atoms may also gain by staying on the other face."]}}, "structure": {"about": "The lowest form at the interface, relaxed in r²SCAN, in Å, from the guest outwards. The interface is normal to z.", "cell": [[8.764, 0.0, 0.0], [-4.382, 13.147, 0.0], [-0.557, 0.852, 22.426]], "atoms": "C 0.00 0.00 0.00; Ti 1.06 -1.64 -0.40; Co -0.24 -0.13 -2.03; Ti -0.78 1.88 0.25; Ti -0.73 -0.44 1.93; Ti 1.74 1.15 -0.53; Ti -2.05 -0.94 -0.33; Ti 1.85 0.01 1.92; Si -1.27 1.92 -2.21; Si 1.97 -0.33 -2.79; Si -1.04 -2.54 -2.08; Ti 0.95 -2.62 2.38; Ti 0.96 2.79 2.27; Co 1.11 1.84 -3.04; Ti -0.69 -3.71 0.19; Si -2.42 -0.26 -2.91; Ti 3.77 -0.91 0.14; Ti -3.57 1.55 -0.42; Co 1.12 -2.59 -2.93; Ti -2.48 -2.55 1.99; Ti -3.42 0.13 2.24; Ti -2.61 2.76 1.96; Si -0.23 0.52 -4.33; Ti -0.86 1.59 4.01; Ti 0.76 4.37 -0.26; Si 3.36 1.93 -2.26; Co -0.21 3.89 -2.22; Ti 3.52 2.19 1.78; Ti 2.06 -4.03 -0.32; Ti 0.83 -0.60 4.47; Si 3.31 -2.52 -2.05; Co -1.07 -1.62 -4.23; Co 4.23 -0.31 -2.07; Ti -2.28 4.18 -0.50; Ti -1.82 -1.00 4.35; Co -3.33 1.84 -3.17; Ti 3.56 -3.03 1.93; Co -3.28 -2.54 -2.91; Co -0.14 -4.76 -2.03; Ti 2.58 1.50 4.30; Co -1.08 2.72 -4.41; Ti -0.82 4.87 1.93; Si 2.02 4.04 -2.85; Si 1.15 -1.68 -5.10; Ti 3.51 -1.09 4.08; Co 3.29 -1.62 -4.22; Co 2.01 0.55 -5.21; Si -2.38 4.06 -3.10; Ti -0.89 -3.70 4.21; Co -2.36 0.55 -5.24; Si -0.22 -3.88 -4.27; Si 1.99 -4.78 -2.86; Si -2.37 -4.71 -2.70; Ti 1.89 -5.23 2.09; Si 1.15 2.70 -5.19; Ti -3.49 2.06 4.37; Si 4.13 0.50 -4.38; Ti 1.91 5.39 1.97; Ti -0.72 -5.65 2.03; Co 3.28 2.78 -4.37; Si -3.24 -1.68 -5.09; Ti 5.17 -3.54 -0.33; Ti 2.61 -3.70 4.43; Co -4.44 3.97 -2.18; Ti -1.84 4.23 4.39; Ti 0.80 4.66 4.43; Co -0.17 -0.38 -6.48; Ti -2.34 -6.05 -0.24; Si -0.19 4.89 -4.35; Si -1.11 6.12 -2.06; Ti 0.88 -6.50 -0.39; Ti -0.77 0.38 6.62; Ti 0.87 2.50 6.15; Co 4.19 -4.84 -2.05; Co 2.04 -3.82 -5.15; Si -3.24 2.70 -5.25; Ti -5.10 4.41 0.03; Ti -3.47 5.36 2.31; Co -2.36 -3.81 -5.14; Co 1.11 6.16 -2.92; Si -1.04 1.86 -6.58; Ti 0.82 -2.75 6.32; Si -1.05 -2.50 -6.49; Si 4.18 -3.88 -4.25; Ti -3.57 0.12 6.15; Ti 3.73 -6.11 0.27; Ti 2.45 -0.03 6.78; Ti -1.88 -2.18 6.74; Co -1.10 -6.00 -4.25; Ti 0.80 -5.84 4.55; Co 2.02 4.95 -5.21; Ti 5.26 -3.18 4.44; Co -2.35 4.95 -5.25; Si 3.33 1.86 -6.57; Si 1.96 -0.32 -7.35; Co -3.28 6.16 -3.05; Ti -1.85 2.91 6.81; Co -0.17 4.02 -6.51; Si 3.33 -2.50 -6.49; Co 1.10 1.81 -7.43; Co 4.20 -0.38 -6.49; Si -2.42 -0.32 -7.36; Ti 5.35 -5.12 2.35; Ti -5.28 4.13 4.07; Co 1.09 -2.55 -7.37; Ti -1.82 -6.35 4.42; Co -0.18 -4.73 -6.43; Si 1.16 -6.05 -5.13; Si -4.61 4.90 -4.39; Co 3.31 -6.05 -4.25; Ti 3.79 -2.60 6.77; Ti 3.47 -6.35 4.12; Co -3.29 1.81 -7.44; Si -5.41 6.10 -2.16; Co -3.29 -2.55 -7.36; Si 0.54 -0.90 8.44; Ti -1.09 -5.00 6.86; Si 1.97 4.06 -7.36; Co 1.43 1.45 8.40; Ti -5.01 2.59 6.59; Ti -0.67 5.46 6.78; Ti 2.38 5.18 6.65; Si -2.41 4.06 -7.37; Si -0.23 0.49 -8.76; Ti 2.46 -5.14 6.79; Co -1.09 -1.64 -8.67; Si 1.97 -4.69 -7.30; Ti -3.60 5.14 6.30; Co -4.56 4.03 -6.52; Co -2.95 1.35 8.39; Si -2.41 -4.69 -7.29; Co 4.21 -4.74 -6.42; Si -1.03 6.27 -6.51; Co 1.53 -3.01 8.51; Co -1.10 2.73 -8.71; Si 0.53 3.68 8.42; Si -0.79 1.40 9.12; Si -3.86 -0.88 8.47; Co 3.28 -1.64 -8.67; Co -1.67 -0.81 9.28; Si -0.23 -3.86 -8.68; Ti 5.13 -5.30 6.08; Co -3.00 -3.13 8.54; Si 5.53 -6.05 -5.07; Si -0.77 -3.05 9.14; Co 3.28 2.73 -8.71; Co 1.10 6.22 -7.36; Si 4.15 0.50 -8.76; Si 1.13 -1.68 -9.55; Co 2.70 -0.81 9.36; Co 2.01 0.55 -9.64; Si 3.61 1.34 9.09; Co -2.37 0.54 -9.63; Si -0.22 4.88 -8.71; Si 1.15 2.68 -9.57; Si -3.80 3.69 8.50; Si 0.62 -5.16 8.67; Co -1.67 3.66 9.36; Co -3.29 6.22 -7.37; Si -3.24 -1.68 -9.54; Co 2.73 3.65 9.26; Si 4.15 -3.86 -8.67; Si -3.25 2.67 -9.58; Co 2.01 -3.81 -9.54; Co 1.40 5.96 8.55; Si 3.60 -3.06 9.40; Co -2.37 -3.81 -9.54; Si -5.43 6.28 -6.51; Co -1.10 -6.01 -8.64; Co -2.85 5.89 8.48; Si 1.39 0.54 10.63; Co 0.52 -1.73 10.62; Co -1.65 -5.15 9.45; Co 0.53 2.69 10.57; Co -0.18 -0.38 -10.92; Co 2.01 4.92 -9.57; Si -4.61 4.88 -8.73; Co -2.38 4.92 -9.57; Co 3.28 -6.01 -8.63; Si 4.75 -5.17 8.53; Si -2.98 0.53 10.63; Si -0.78 5.79 9.40; Si -1.05 1.85 -10.97; Co 2.69 -5.15 9.56; Si -1.05 -2.51 -10.94; Si 1.14 -6.06 -9.49; Co -3.82 -1.71 10.66; Si 1.38 -3.84 10.79; Co -0.17 4.00 -10.85; Co -3.86 2.66 10.59; Si 3.32 1.86 -11.01; Si 3.32 -2.50 -10.91; Co 4.21 -0.38 -10.90; Co -0.18 -4.74 -10.81; Si -2.97 -3.86 10.77; Si 1.42 4.93 10.68; Si -5.14 5.81 9.13; Si -2.99 4.92 10.71; Co 0.52 -6.12 10.73; Co -4.57 4.00 -10.87; Co 4.21 -4.74 -10.78; Si 5.53 -6.06 -9.48; Si -1.05 -6.91 -10.88; Si 3.34 -6.90 -10.82; Co 4.92 -6.05 10.74"}, "notes_on_the_results": {"doubts": ["r²SCAN gives CoSi moments here that are probably that functional's error, and which have moved its values at such interfaces by up to about 30%. So the other methods are the better guide.", "In r²SCAN, at the interface, the cell without the guest is magnetic, which may be an artefact."]}, "run_times": ["relaxations with the learned potential PET-MAD, which propose the guest's sites, 3 runs (128 to 204 atoms): 188 to 866 s each on 16 vCPUs (AMD EPYC, Intel Xeon).", "r²SCAN relaxation, 6 runs (128 to 129 atoms): 131 to 283 s each on 8 vCPUs (AMD EPYC, Intel Xeon).", "r²SCAN single point, with a search for lower electronic states, in the DFT code, 12 runs (128 to 205 atoms): 32 to 570 s each on one H200.", "r²SCAN single point, with a search for lower electronic states, in the DFT code, 2 runs (129 atoms): 506 to 542 s each on 16 vCPUs (AMD EPYC).", "PBEsol stresses of the perfect crystal, for its lattice, in the DFT code (8 atoms): 11 s on 16 vCPUs (AMD EPYC).", "PBEsol single point, with a search for lower electronic states, in the DFT code, 2 runs (128 to 129 atoms): 222 to 359 s each on 16 vCPUs (AMD EPYC).", "RPBE stresses of the perfect crystal, for its lattice, in the DFT code (8 atoms): 11 s on 16 vCPUs (AMD EPYC).", "RPBE single point, with a search for lower electronic states, in the DFT code, 2 runs (128 to 129 atoms): 265 to 271 s each on 16 vCPUs (AMD EPYC).", "r²SCAN relaxation (204 atoms): 368 s on 16 vCPUs (Intel Xeon).", "r²SCAN relaxation, 21 runs (204 to 205 atoms): 14 to 72 s each on one H200.", "r²SCAN single point, with a search for lower electronic states, in the DFT code, in which at least one calculation stopped for want of memory (204 atoms): 12,739 s on 16 vCPUs (Intel Xeon).", "PBEsol single point, with a search for lower electronic states, in the DFT code, 6 runs (204 to 205 atoms): 23 to 59 s each on one H200.", "RPBE single point, with a search for lower electronic states, in the DFT code, 6 runs (204 to 205 atoms): 35 to 57 s each on one H200."]}